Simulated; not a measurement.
{"formula": "Ba2BiTaO6", "space_group": "C2/m", "property": "point defect", "of": {"defect": "K on Ba's site"}, "method": {"name": "HSE06 supercell at one k-point, with the atoms held where r²SCAN left them after a search in PBEsol, and corrected for its size", "program": "VASP 6.6.1, with our DFT code for the band gap and the permittivities, and pydefect 0.10.1 for the correction", "known_error": "Only two deep acceptors' levels were checked, which were 0.06 and 0.13 eV deeper than measured."}, "notes": ["Charges from +1 to −1 were calculated, in a supercell of 60 atoms whose images lie 10.5 Å apart. There, at one mean-value k-point, away from Γ, VASP relaxed nine defect structures with PBEsol, and then, with r²SCAN, the best at each charge that the defect held. A relaxation stops, often at its first step in the second functional, once it is predicted to gain under 4 meV more in the first or 8 meV in the second, and that gain is counted. One that runs out of steps may have up to 50 meV left. The size correction (after Kumagai and Oba) uses a static permittivity of 86 to 122 by axis.", "This K has no valence electron left to give once the defect's charge is −1, so at +1 the further holes are on the host's atoms. Only the nearest neighbours are listed, so longer bonds may be left out.", "In such a compound of Bi and Ta, HSE06's gap may be too wide as well as too narrow, and the levels' depths err with it.", "The remaining notes are on the crystal's structure and ground state.", "With spin–orbit coupling a gap in r²SCAN is usually too narrow, so it needn't be nearer the real one than the gap without."], "caution": "Some of these results are doubtful; see the notes after them.", "values": {"host_band_gap_eV": 3.53, "stable_charges": null, "transition_levels": [{"charges": "+1/-1", "above_valence_band_eV": null, "below_conduction_band_eV": null}]}, "structure": {"cell": {"a": 10.462, "b": 6.046, "c": 6.11, "beta": 125.29}, "sites": [["Ba", "4i", 0.2488, 0, 0.7442], ["Bi", "2a", 0, 0, 0], ["Ta", "2d", 0, 0.5, 0.5], ["O", "4i", 0.2712, 0, 0.2073], ["O", "8j", 0.0347, 0.2678, 0.3073]], "relaxed_in": "r²SCAN", "starting_structure": "a calculated one from the Materials Project"}, "ground_state": {"method": "r²SCAN", "program": "our DFT code", "energy_above_hull_meV_per_atom": 10, "magnetic_order": "none"}, "notes_on_the_results": {"notes": ["The perfect crystal gains by a distortion that a defect or a carrier set off in another calculation, so it is probably unstable at 0 K, and these numbers are for the undistorted form.", "VASP then ran HSE06 on two of the defect's structures and on the perfect cell, with the atoms held. Those are the states that were stable in r²SCAN or might become so, and the hybrid hasn't tested any other charge. The valence-band top is the perfect cell's highest level, moved by r²SCAN's step from its k-point to the true top, and the gap of 3.5 eV is HSE06's by our DFT code. These values leave out spin–orbit coupling, which narrows the ground state's gap by 0.59 eV.", "As the Fermi level rises through the gap, the defect's charge seems to go from +1 to −1. (+1/−1) isn't settled: at a charge of 0, the search for a trapped hole found only one that has at most a quarter of its orbital on any one atom, and whose depth this method can't give. Whatever that state's energy, the charges +1 and −1 cross 0.59 eV above the valence-band top and 2.94 eV below the conduction-band bottom, so the acceptor level is at least that deep. The charge of +1 may not be stable at all, since the state at a charge of 0 may lie lower.", "Counting from the valence-band top, the study from r²SCAN's energies, in the same gap, has (+1/−1) unsettled at 0.64 eV. Not all of that study's levels are settled.", "At a charge of −1, it has 11 O at 2.81 to 3.36 Å, where Ba had 11 O at 2.70 to 3.30 Å. At a charge of +1, it has 12 O at 2.97 to 3.43 Å, where Ba had 12 O at 2.70 to 3.42 Å.", "The remaining notes are on the crystal's structure and ground state.", "Without spin–orbit coupling, a wide gap in r²SCAN of an oxide of Bi is typically within about 10% of the measured edge of absorption."]}, "run_times": {"this_property": ["Our DFT code, r²SCAN single point (10 atoms, 4×4×4 k-mesh): 7 s on 4 vCPUs (AMD EPYC).", "Our DFT code, HSE06 single point with band energies (10 atoms, 4×4×4 k-mesh, bands at 1 k-point): 62 s on 16 vCPUs (AMD EPYC).", "Our DFT code, r²SCAN single point with band energies (10 atoms, 5×5×5 k-mesh, bands at 4 k-points): 13 s on 4 vCPUs (AMD EPYC).", "Our DFT code, r²SCAN DFPT Γ-point phonons, permittivity and Born charges with their ground state (10 atoms, 105 k-points, further k-points of its own for the field's response): 30 s on 16 vCPUs (AMD EPYC).", "Our DFT code, r²SCAN DFPT Γ-point phonons with their ground state (10 atoms, 7×7×7 k-mesh): 33 s on 16 vCPUs (AMD EPYC).", "pydefect, finite-size charge corrections, 20 runs: 2 to 3 s each on 4 vCPUs, summing to 41 s.", "Its runs, timed or not, include those on the perfect crystal, and the semilocal search for the defect's structures."]}}